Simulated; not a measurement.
{"material": "amorphous As₂₆In₁₂Te₆₂", "family": "selector and phase-change alloys", "design": {"base": "Te", "second": "As", "second_percent": 26, "third": "In", "third_percent": 12, "fourth": null, "fourth_percent": 0}, "nominal_atomic_percent": {"As": 26.0, "In": 12.0, "Te": 62.0}, "method": "A learned potential (a NEP) cooled 6 melts of about 100 atoms (starting temperature 1200 K) at 0.7 K/ps, under 0.3 GPa, and another, PET-MAD, annealed them. r²SCAN+rVV10 then relaxed each glass's atoms and volume at 0 K. The melts were cooled under a load, which was chosen to bring six trial glasses near their measured densities. So fast a quench leaves more disorder than a real glass has, and the composition may really crystallise or unmix. VASP then calculated the cells in r²SCAN+rVV10 at one k-point, without spin. A learned potential proposes how the ions follow a strain or a field, and directions in which it slides are pinned. That can leave one cell's modulus a fifth too high. The moduli are Voigt's averages, an upper bound. Neighbours are counted within 0.4 Å of the sum of their covalent radii but not across four-membered rings, and their means are over the atoms. The mean bond length averages each kind of bond's median. The formation energy is from the elements' crystals and molecules, with no correction. The electrons' responses are plain r²SCAN's. The spectrum is of independent electrons on a finer mesh, with the empty bands raised by HSE06's shift. Tauc's line is fitted where α is 100,000 to 400,000 per cm. The index is at 1550 nm, from that spectrum alone. The index leaves out the defects' absorption, below the Tauc gap or under 0.25 eV in r²SCAN. A nearly gapless cell's index can be a fifth from the others'.", "check_against_measurements": {"summary": "Against measurements on chalcogenide films and glasses, this method's mean error, and its root-mean-square error in a change, were: density 3% low and 4% (32 cases, and 1 with no value); Young's modulus 14% low and 20% (32 cases); index 7% high and 11% (18 cases); dielectric constant κ 4% high and 24% (8 cases, and 2 with no value); Tauc gap 22% low and 29% (27 cases). Over amorphous materials of all sorts, they were 1% high and 2% for 50 bond lengths, and 1% high and 13% for 53 coordination numbers. Between like materials the Tauc gap did no better than predicting no change. There were too few cases to judge dielectric constant κ. No formation energy or thermal conductivity was compared.", "properties": {"density": {"bar": "met", "least_change_taken_as_resolved": "10%"}, "Young's modulus": {"bar": "missed, with an error in a change of 20%, against a bar of 13% and 44% for predicting no change", "least_change_taken_as_resolved": "22%"}, "refractive index": {"bar": "missed, with an error in a change of 11%, against a bar of 3.5% and 22% for predicting no change", "least_change_taken_as_resolved": "13%"}, "mean bond length": {"bar": "missed, with an error in a change of 2.7% among films, against a bar of 2% and 22% for predicting no change", "least_change_taken_as_resolved": "4%"}, "mean coordination number": {"bar": "missed, with an error in a change of 13% (15% among films), against a bar of 10% and 69% for predicting no change", "least_change_taken_as_resolved": "17%"}}, "failed": {"Tauc gap, between like materials": "an error in a change of 29%, against a bar of 9% and 24% for predicting no change"}}, "remarks": ["Tauc's line is fitted to the cells' mean r²SCAN spectrum of independent electrons, raised by that much, where α is 100,000 to 400,000 cm⁻¹."], "density_g_per_cm3": {"mean": 5.554, "standard_error": 0.026, "cells": 6}, "youngs_modulus_gpa": {"mean": 21.591, "standard_error": 0.913, "cells": 6}, "refractive_index": {"mean": 4.311, "standard_error": 0.048, "cells": 4}, "tauc_gap_ev": {"mean": 0.725, "standard_error": 0.024, "cells": 4}, "mean_coordination": {"mean": 2.767, "standard_error": 0.01, "cells": 6}, "mean_bond_length_angstrom": {"mean": 2.752, "standard_error": 0.005, "cells": 6}, "formation_energy_ev_per_atom": {"mean": -0.012, "standard_error": 0.003, "cells": 6}, "neighbours": {"As": {"As": {"number": 1.205, "median_distance_angstrom": 2.497}, "Te": {"number": 1.821, "median_distance_angstrom": 2.653}}, "In": {"As": {"number": 0.042, "median_distance_angstrom": 2.719}, "Te": {"number": 4.181, "median_distance_angstrom": 2.866}}, "Te": {"As": {"number": 0.763, "median_distance_angstrom": 2.653}, "In": {"number": 0.809, "median_distance_angstrom": 2.866}, "Te": {"number": 0.796, "median_distance_angstrom": 2.871}}}, "spectrum": {"note": "Near and below the gap it includes the defect states that so fast a quench leaves.", "photon_energy_ev": [0.2, 0.7, 1.2, 1.7, 2.2, 2.7, 3.2, 3.7], "epsilon_2": [0.0, 3.534, 6.262, 12.162, 15.712, 16.478, 15.04, 12.766]}, "notes_on_the_results": {"remarks": ["Cell 1 gave no response to a field. Its ε∞ was very uneven or far too large, as a level in the gap can make it, and is left out.", "Cell 2 gave no response to a field. Its gap in r²SCAN is under 0.25 eV, which is too narrow for a finite field.", "Cell 3 gave no response to a field. Its gap in r²SCAN is under 0.25 eV, which is too narrow for a finite field.", "HSE06's highest filled and lowest empty levels at Γ, which may be a defect's, lie 0.91, 0.51, 0.31, 0.70 eV apart in the cells. It puts the six levels on each side of the gap 0.31 eV further apart, on average, than r²SCAN does.", "The cells' own indices are 4.274, 4.192, 4.415, 4.385, and those cells' mean density is 5.544 g/cm³.", "These cells' mean spectrum absorbs at the index's wavelength (α is about 30,000 cm⁻¹), so that figure is the real part."]}, "run_times": ["melt and quench on a learned NEP in LAMMPS, and an anneal on PET-MAD-S 1.6, 6 runs (100 atoms): 973 to 1,178 s each on 4 vCPUs (AMD EPYC, Intel Xeon).", "r²SCAN+rVV10 relaxation in VASP, 6 runs (100 atoms): 904 to 1,643 s each on 16 vCPUs (AMD EPYC, Intel Xeon).", "r²SCAN response to a field in VASP, 2 runs (100 atoms): 2,010 to 3,789 s each on 16 vCPUs (Intel Xeon).", "r²SCAN+rVV10 force constants in VASP, 2 runs (100 atoms): 1,011 to 1,181 s each on 16 vCPUs (AMD EPYC).", "r²SCAN+rVV10 elastic constants in VASP, 6 runs (100 atoms): 781 to 1,259 s each on 16 vCPUs (AMD EPYC, Intel Xeon).", "HSE06 levels in VASP, 4 runs (100 atoms): 164 to 281 s each on 16 vCPUs (AMD EPYC, Intel Xeon).", "r²SCAN optical spectrum in VASP, 4 runs (100 atoms): 633 to 786 s each on 16 vCPUs (AMD EPYC, Intel Xeon).", "r²SCAN response to a field in VASP, with no result, 2 runs: 69 to 140 s each on 16 vCPUs (AMD EPYC, Intel Xeon)."]}